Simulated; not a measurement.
{"formula": "Ca7SeCl12", "space_group": "R-3", "property": "spin–orbit splittings at the band edges", "method": {"name": "r²SCAN with spin–orbit coupling", "program": "dft", "known_error": "In our tests on 11 semiconductors with no atom heavier than tellurium, r²SCAN's split-off energies were typically 5% under the measured ones (in Carrier and Wei, arXiv:cond-mat/0403409), while its gaps are usually too narrow, and its spin splittings have had only one test against measurement (Sakano et al., arXiv:1205.3005)."}, "notes": ["The bands, and so the gap, were made self-consistent with spin–orbit coupling, with no atom moved.", "The crystal has an inversion, which with time reversal keeps every level twofold, so no band's spins are split.", "Coordinates of k are in the reciprocal axes of the conventional cell.", "The remaining notes are on the crystal's structure and ground state.", "The gap of a halide in r²SCAN+rVV10 is typically 25 to 35% too narrow, by our tests."], "structure": {"cell": {"a": 14.288, "c": 9.841}, "sites": [["Ca", "3a", 0, 0, 0], ["Ca", "18f", 0.0394, 0.1837, 0.3274], ["Se", "3b", 0, 0, 0.5], ["Cl", "18f", 0.032, 0.5831, 0.1561], ["Cl", "18f", 0.0384, 0.1657, 0.8293]], "relaxed_in": "r²SCAN+rVV10", "starting_structure": "a calculated one from the Alexandria database"}, "values": {"r²SCAN_gap_without_the_coupling_eV": 4.97, "r²SCAN_gap_with_the_coupling_eV": 4.89, "valence_top_at": "Γ", "conduction_bottom_at": "zone-boundary point k = (0.5, 0.5, 0)", "valence_split_off_energy_eV": 0.26, "valence_spin_splitting_meV": 0, "valence_spin_splitting_coefficient_α_eV_Å": 0, "conduction_spin_splitting_meV": 0, "conduction_spin_splitting_coefficient_α_eV_Å": 0}, "ground_state": {"method": "r²SCAN+rVV10", "program": "dft", "energy_above_hull_meV_per_atom": 42, "magnetic_order": "none"}, "notes_on_the_results": {"notes": ["Without the coupling, the valence edge at the zone-boundary point k = (0.5, 0, 0.5) has three levels within 257 meV. With it, the second pair of levels there lies 122 meV lower than the first, and the third 388 meV lower. That fits one threefold level which the crystal field has split, with a split-off energy of 255 meV, though the levels' orbitals weren't examined.", "Without the coupling, the conduction edge isn't a threefold level that lies clear of the other bands, so it gets no split-off energy."]}, "run_times": {"this_property": ["r²SCAN single point (20 atoms, 3×3×3 k-mesh): 17 s on 4 vCPUs (Intel Xeon).", "r²SCAN single point (20 atoms, 80 k-points): 12 s on 16 vCPUs (Intel Xeon).", "r²SCAN single point with band energies, 2 runs (20 atoms, 3×3×3 k-mesh): 19 s (bands at 47 k-points) and 23 s (bands at 58 k-points) on 16 vCPUs (Intel Xeon).", "r²SCAN+SOC single point with band energies (20 atoms, 3×3×3 k-mesh, with a search for the band edges over many further k-points): 33 s on 16 vCPUs (Intel Xeon).", "Together these used 24 vCPU-minutes."]}}